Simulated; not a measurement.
{"formula": "Sc7Sb2Te2", "space_group": "Imm2", "property": "magnetic moments under pressure", "method": {"name": "r²SCAN, from cells of slightly less and more volume with the shape and atoms relaxed, at 0 K", "program": "dft", "known_error": "In our tests of r²SCAN on three strongly magnetic metals, the net moment's fall with pressure was within 12% of the measured one in two of them, but three times too small in YFe₂, and in 29 crystals whose d ln m/d ln V was 1 or more, another meta-GGA found no magnetic order in half, and typically differed by a factor of two in the rest."}, "notes": ["The values leave out spin–orbit coupling.", "The remaining notes are on the crystal's structure and ground state.", "r²SCAN can give a metal moments that are too large, or that the real one lacks, and can choose the wrong order."], "structure": {"cell": {"a": 4.067, "b": 14.451, "c": 8.946}, "sites": [["Sc", "2a", 0, 0, 0], ["Sc", "4d", 0, 0.1219, 0.403], ["Sc", "4d", 0, 0.3228, 0.6186], ["Sc", "4d", 0, 0.349, 0.2202], ["Sb", "4d", 0, 0.2352, 0.9184], ["Te", "2a", 0, 0, 0.6639], ["Te", "2b", 0, 0.5, 0.7577]], "relaxed_in": "r²SCAN", "starting_structure": "a calculated one from the Alexandria database"}, "values": {"log_moment_slope_with_log_volume": 1.55, "hydrostatic_bulk_modulus_GPa": 72.6}, "ground_state": {"method": "r²SCAN", "program": "dft", "energy_above_hull_meV_per_atom": 69, "magnetic_order": "antiferromagnetic"}, "notes_on_the_results": {"notes": ["With 2% less and more volume (steps of 0.02 in ln V), and the shape and atoms relaxed, in the same magnetic order, the pressure changes by +1.52 and −1.39 GPa, which is a bulk modulus of 72.6 GPa. Each 1% of volume changes a by 0.31%, b by 0.37% and c by 0.31%.", "The integral of the spin density's size, which is 0.21 μB per atom, changes by −3.16% when squeezed and by +3.02% when stretched, so d ln m/d ln V is 1.55."]}, "run_times": {"this_property": ["r²SCAN relaxation in a fixed cell, 9 runs (22 atoms, 180 k-points, spin-polarised): from 2.2 min (3 steps) to 8.3 min (6 steps) on 16 vCPUs (AMD EPYC), summing to 44 min."]}}